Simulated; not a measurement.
{"formula": "PtRuO4", "space_group": "P2_1/c", "property": "Mössbauer parameters", "of": {"nucleus": "99Ru"}, "method": {"name": "r²SCAN", "program": "dft", "known_error": "In our tests its isomer shifts missed 11 measured ones by 0.06 mm/s on average, of a range of 1.9."}, "notes": ["The parameters are for atoms at rest. Velocities are for the γ ray of 89.4 keV. The coupling is eQVzz, for the excited level's tabulated quadrupole moment Q of +231 mb (Stone, IAEA, INDC(NDS)-0833, 2021).", "The hyperfine field rests on the calculated magnetic order, leaves out its orbital and dipolar parts, which can be as large, and isn't given as a value. In our tests on two oxides, with parallel spins, it was 0.9 and 2.9 times the measured one.", "The isomer shift is against Ru metal, from the density at the nucleus by a straight line that is fitted to the measured shifts of 11 sites. Four of those are complex ions, which we calculated in salts of our own choice. We haven't compared this nucleus's calculated couplings with measured ones.", "Spin–orbit coupling is left out, which can move the gradients at and beside Pt. In our tests it moved some heavy elements' by next to nothing, and Bi's in Bi₂Se₃ by over half.", "The gradients are those of the magnetic state, whose order, uneven filling of the orbitals or slight distortion can give a site a gradient or an asymmetry that the structure's symmetry forbids.", "The gradient at Ru depends on how its open d shell is filled, which spin–orbit coupling, left out here, can change. In our tests on four salts of Fe with nearly degenerate d orbitals, the splittings were mostly 1.6 to 3 times too large.", "The remaining notes are on the crystal's structure and ground state.", "The magnetic orders were compared without spin–orbit coupling, which is strong on Ru, and can change which is lowest.", "r²SCAN can choose the wrong magnetic order, or give one to a crystal that really has none."], "caution": "The crystal's structure or ground state is in some doubt; see the notes after the results.", "structure": {"cell": {"a": 5.488, "b": 4.544, "c": 5.486, "beta": 110.19}, "sites": [["Pt", "2a", 0, 0, 0], ["Ru", "2d", 0.5, 0, 0.5], ["O", "4e", 0.1547, 0.1834, 0.3513], ["O", "4e", 0.3511, 0.6909, 0.6546]], "relaxed_in": "r²SCAN", "starting_structure": "a calculated one from the Alexandria database"}, "values": {"sites": {"Ru": {"isomer_shift_mm_per_s": -0.24, "quadrupole_coupling_mm_per_s": 0.96, "Vzz_1e21_V_per_m2": 12.4, "asymmetry": 0.58, "Vzz_axis": "towards a neighbouring O", "contact_hyperfine_field_T": null}}}, "ground_state": {"method": "r²SCAN", "program": "dft", "energy_above_hull_meV_per_atom": 0, "magnetic_order": "antiferromagnetic"}, "notes_on_the_results": {"notes": ["At Ru the calculation gives a contact hyperfine field of size 29.6 T.", "By Löwdin's projections, Ru's d orbitals hold 6.23 electrons, and dxy + dx²−y² − (dxz + dyz)/2 − dz² is +0.44, with z along the axis of Vzz. These counts move charge from anions to cations, so they compare only between sites with like neighbours, and to about 0.03 electron. A positive imbalance makes Vzz more positive, but uneven p orbitals, which aren't counted, often outweigh it.", "The remaining notes are on the crystal's structure and ground state.", "Without a U, the gap in r²SCAN of a compound with moments on an open d shell can be several times too narrow."]}, "run_times": {"this_property": ["r²SCAN single point with electric field gradients (24 atoms, 144 k-points, spin-polarised): 37 s on 16 vCPUs (Intel Xeon).", "r²SCAN single point (24 atoms, 144 k-points, spin-polarised): 38 s on 16 vCPUs (AMD EPYC).", "Together these used 20 vCPU-minutes."]}}